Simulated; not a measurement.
{"material": "amorphous Ta₈₁Hf₁₃Ge₆ oxide", "family": "optical oxide films and glasses", "design": {"base": "Ta", "second": "Hf", "second_percent": 13, "third": "Ge", "third_percent": 6, "fourth": null, "fourth_percent": 0}, "nominal_atomic_percent": {"Ge": 1.76, "Hf": 3.82, "O": 70.63, "Ta": 23.79}, "method": "One cell of this glass, which learned potentials quenched from the melt and DFT then relaxed. One cell's values scatter about the glass's. Springs kept the hot anions from pairing. So fast a quench leaves more disorder than a real glass has, and the composition may really crystallise or unmix. VASP then calculated the cells in r²SCAN+rVV10 at one k-point, without spin. A cell counts as relaxed if no force is over 0.15 eV/Å. A learned potential proposes how the ions follow a strain or a field, and directions in which it slides are pinned. That can leave one cell's modulus a fifth too high. The moduli are Voigt's averages, an upper bound. Neighbours are counted within 1.32 times the cation's usual distance to its three nearest anions, and their means are over the cations. The mean bond length averages each kind of bond's median. The formation energy is from the elements' crystals and molecules, whose runs had their own cutoff and k-meshes, with no correction. The electrons' responses are plain r²SCAN's. The spectrum is of independent electrons on a finer mesh, with the empty bands raised by HSE06's shift. Tauc's line is fitted where α is 30,000 to 200,000 per cm, and no gap is given where it ends well below the cells' lowest transitions. The index is at 633 nm, from ε∞ in a finite field, with that spectrum's dispersion.", "check_against_measurements": {"summary": "Against measurements on dense films and bulk glasses of oxides and oxynitrides, this method's mean error, and its root-mean-square error in a change, were: density 1% low and 5% (45 cases); Young's modulus 18% low and 21% (29 cases); index 1% high and 3% (34 cases); dielectric constant κ 3% low and 37% (76 cases); Tauc gap 13% low and 23% (31 cases, and 1 with no value). Over amorphous materials of all sorts, they were 1% high and 2% for 50 bond lengths, and 1% high and 13% for 53 coordination numbers. No formation energy or thermal conductivity was compared.", "properties": {"density": {"bar": "met", "least_change_taken_as_resolved": "12%"}, "Young's modulus": {"bar": "missed, with an error in a change of 21% (23% among films), against a bar of 11% and 64% for predicting no change", "least_change_taken_as_resolved": "26%"}, "refractive index": {"bar": "missed, with an error in a change of 4.1% among films, against a bar of 3.5% and 19% for predicting no change", "least_change_taken_as_resolved": "7%"}, "dielectric constant κ": {"bar": "missed, with an error in a change of 37% (45% among films), against a bar of 15% and 90% for predicting no change", "least_change_taken_as_resolved": "57%"}, "Tauc gap": {"bar": "missed, with an error in a change of 23%, against a bar of 9% and 39% for predicting no change", "least_change_taken_as_resolved": "26%"}, "mean bond length": {"bar": "missed, with an error in a change of 2.7% among films, against a bar of 2% and 22% for predicting no change", "least_change_taken_as_resolved": "4%"}, "mean coordination number": {"bar": "missed, with an error in a change of 13% (15% among films), against a bar of 10% and 69% for predicting no change", "least_change_taken_as_resolved": "17%"}}}, "atoms_in_the_cell": {"Ge": 2, "Hf": 4, "O": 72, "Ta": 24}, "density_g_per_cm3": 7.406, "youngs_modulus_gpa": 92.184, "mean_coordination": 5.6, "mean_bond_length_angstrom": 1.967, "formation_energy_ev_per_atom": -3.02, "static_dielectric_constant": 17.207, "refractive_index": 2.062, "tauc_gap_ev": 4.781, "bulk_modulus_gpa": 65.031, "shear_modulus_gpa": 36.473, "electronic_dielectric_constant": 4.088, "hse06_gap_between_levels_at_gamma_ev": 4.769, "failures": [], "structure_from_the_learned_potential": {"cubic_cell_side_angstrom": 11.262, "positions_angstrom": {"Ge": [[2.2, 0.729, 0.061], [1.619, 3.647, 3.149]], "Hf": [[8.805, 3.096, 11.039], [10.956, 8.41, 1.436], [4.769, 1.511, 6.44], [0.04, 1.748, 9.439]], "O": [[10.354, 4.306, 0.265], [3.828, 0.411, 0.544], [9.215, 6.154, 6.627], [5.224, 9.011, 4.832], [8.831, 3.64, 6.916], [2.252, 7.567, 6.779], [5.111, 10.673, 7.187], [5.898, 1.136, 2.533], [5.725, 6.581, 10.815], [7.746, 9.881, 6.869], [1.203, 0.411, 1.442], [11.153, 7.334, 5.334], [2.195, 3.358, 1.424], [0.921, 3.779, 4.903], [0.902, 2.62, 7.955], [1.859, 2.254, 10.485], [3.213, 4.451, 3.543], [8.471, 3.751, 1.78], [5.356, 5.812, 4.923], [9.789, 8.408, 3.41], [7.453, 6.961, 8.812], [11.027, 2.889, 2.56], [4.403, 3.61, 10.617], [4.092, 2.238, 8.148], [5.942, 3.128, 5.719], [10.212, 10.244, 1.814], [6.642, 1.936, 7.731], [1.751, 9.748, 4.878], [1.556, 1.308, 6.096], [10.531, 8.746, 10.633], [2.827, 9.423, 8.904], [10.251, 9.816, 5.543], [7.767, 10.159, 4.086], [8.961, 0.884, 2.761], [2.125, 1.91, 3.438], [5.75, 1.2, 10.156], [10.245, 1.561, 0.12], [0.837, 7.433, 8.901], [5.95, 3.654, 3.045], [0.329, 9.711, 7.649], [5.223, 7.737, 7.442], [10.083, 0.368, 8.679], [5.581, 4.714, 8.308], [2.883, 4.846, 7.048], [10.057, 6.677, 1.336], [1.172, 11.125, 10.092], [3.657, 6.694, 9.129], [6.395, 7.602, 2.227], [2.89, 5.869, 0.695], [3.831, 0.311, 5.029], [6.473, 0.784, 5.388], [7.499, 7.504, 4.774], [9.025, 0.818, 6.312], [11.239, 0.24, 3.785], [7.956, 8.118, 11.206], [9.932, 3.266, 9.225], [7.246, 3.6, 9.965], [0.399, 5.024, 7.311], [5.603, 9.065, 9.791], [9.271, 8.927, 8.404], [1.698, 4.872, 9.675], [3.529, 2.92, 5.563], [0.744, 5.166, 2.615], [3.933, 7.236, 3.148], [8.169, 2.718, 4.37], [1.304, 8.025, 2.534], [1.636, 8.522, 0.142], [9.794, 5.992, 9.422], [6.425, 10.173, 0.798], [4.196, 8.569, 0.869], [9.342, 5.465, 3.764], [7.436, 1.744, 0.723]], "Ta": [[0.924, 8.666, 6.106], [9.311, 6.896, 4.863], [10.771, 1.144, 1.962], [2.698, 4.123, 11.102], [4.581, 9.259, 8.301], [9.938, 4.856, 7.907], [1.793, 3.354, 6.46], [10.257, 4.923, 2.005], [7.407, 2.372, 2.675], [2.031, 0.461, 4.582], [9.633, 10.471, 7.297], [9.632, 10.318, 3.703], [5.688, 7.421, 3.977], [2.859, 7.484, 1.621], [5.761, 0.603, 0.699], [5.637, 2.847, 9.191], [5.646, 6.423, 8.906], [2.135, 6.113, 8.239], [6.072, 8.25, 0.452], [8.998, 7.685, 9.72], [4.79, 4.089, 4.452], [7.825, 2.28, 6.18], [6.562, 10.214, 5.527], [1.044, 9.113, 9.724]]}}, "structure_relaxed_by_dft": {"cubic_cell_side_angstrom": 11.252, "positions_angstrom": {"Ge": [[2.159, 0.758, 0.15], [1.583, 3.672, 3.182]], "Hf": [[8.746, 3.121, 11.06], [10.981, 8.419, 1.404], [4.694, 1.484, 6.474], [11.231, 1.746, 9.474]], "O": [[10.332, 4.316, 0.267], [3.787, 0.433, 0.604], [9.297, 6.206, 6.656], [5.318, 8.992, 4.668], [8.619, 3.725, 7.006], [2.796, 8.303, 6.781], [4.979, 10.453, 7.105], [5.975, 0.974, 2.553], [5.699, 6.424, 10.758], [7.699, 9.974, 7.01], [1.176, 0.395, 1.53], [0.098, 7.355, 5.539], [2.269, 3.337, 1.496], [0.834, 3.77, 4.914], [0.915, 2.543, 7.995], [1.785, 2.269, 10.542], [3.154, 4.496, 3.614], [8.447, 3.764, 1.82], [5.476, 5.773, 4.792], [9.938, 8.394, 3.487], [7.628, 6.62, 8.798], [11.004, 2.918, 2.55], [4.419, 3.541, 10.701], [4.017, 2.217, 8.188], [5.868, 3.088, 5.726], [10.208, 10.234, 1.855], [6.551, 1.892, 7.737], [1.598, 9.807, 4.858], [1.51, 1.331, 6.069], [10.532, 8.729, 10.575], [2.892, 9.466, 9.182], [10.246, 9.789, 5.637], [7.839, 10.153, 4.238], [8.92, 0.879, 2.766], [2.104, 1.953, 3.46], [5.717, 1.211, 10.156], [10.194, 1.594, 0.163], [0.923, 7.623, 8.436], [5.841, 3.528, 3.024], [0.377, 9.963, 7.726], [5.445, 7.547, 7.225], [9.947, 0.353, 8.825], [5.434, 4.678, 8.311], [2.746, 5.027, 6.892], [10.031, 6.702, 1.355], [1.116, 11.128, 10.182], [3.651, 6.805, 8.911], [6.407, 7.628, 2.069], [2.913, 5.83, 0.677], [3.801, 0.336, 5.013], [6.427, 0.752, 5.447], [7.623, 7.456, 4.695], [9.028, 0.89, 6.378], [11.165, 0.324, 3.842], [7.899, 8.108, 11.05], [9.89, 3.262, 9.236], [7.23, 3.612, 9.921], [0.334, 4.892, 7.372], [5.478, 8.645, 9.527], [9.335, 8.8, 8.268], [1.734, 4.881, 9.69], [3.476, 2.966, 5.651], [0.754, 5.189, 2.578], [4.008, 7.185, 3.089], [8.112, 2.706, 4.393], [1.344, 8.098, 2.516], [1.554, 8.358, 0.072], [10.038, 6.033, 9.474], [6.354, 10.129, 0.515], [4.147, 8.546, 0.79], [9.49, 5.479, 3.847], [7.388, 1.777, 0.724]], "Ta": [[1.017, 8.789, 6.271], [9.462, 6.945, 4.902], [10.702, 1.155, 1.992], [2.726, 4.076, 11.159], [4.311, 8.898, 7.968], [9.845, 4.884, 7.967], [1.712, 3.365, 6.472], [10.231, 4.933, 2.013], [7.359, 2.323, 2.689], [1.997, 0.478, 4.556], [9.583, 10.516, 7.356], [9.665, 10.293, 3.774], [5.826, 7.401, 3.844], [2.875, 7.451, 1.628], [5.73, 0.57, 0.672], [5.593, 2.858, 9.183], [5.762, 6.418, 8.82], [2.07, 6.055, 8.294], [5.98, 8.187, 0.221], [9.078, 7.664, 9.684], [4.755, 4.09, 4.459], [7.757, 2.301, 6.207], [6.513, 10.179, 5.62], [1.1, 9.198, 9.676]]}}, "run_times": ["melt and quench on the learned potential PET-MAD-S 1.6 (with VASP's single points, to correct its pressure), 6 runs (99 to 102 atoms): 5,932 to 11,822 s each on 4 vCPUs (AMD EPYC).", "r²SCAN+rVV10 relaxation in VASP, 6 runs (99 to 102 atoms): 1,442 to 4,639 s each on 16 vCPUs (AMD EPYC, Intel Xeon).", "r²SCAN response to a field in VASP, 4 runs (99 to 102 atoms): 1,352 to 2,420 s each on 16 vCPUs (AMD EPYC, Intel Xeon).", "r²SCAN+rVV10 force constants in VASP, 4 runs (99 to 102 atoms): 958 to 1,081 s each on 16 vCPUs (AMD EPYC, Intel Xeon).", "r²SCAN+rVV10 elastic constants in VASP, 6 runs (99 to 102 atoms): 1,485 to 2,309 s each on 16 vCPUs (AMD EPYC, Intel Xeon).", "HSE06 levels in VASP, 4 runs (99 to 102 atoms): 262 to 393 s each on 16 vCPUs (AMD EPYC, Intel Xeon).", "r²SCAN optical spectrum in VASP, 4 runs (99 to 102 atoms): 606 to 2,046 s each on 16 vCPUs (AMD EPYC, Intel Xeon)."]}